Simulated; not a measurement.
{"formula": "PbHf3O8", "space_group": "P2", "property": "effective masses", "method": {"name": "r²SCAN without spin–orbit coupling or phonons, as the bare bands' conductivity masses, averaged over each edge's carriers at 300 K", "program": "The DFT code and BoltzTraP2 26.3.1", "known_error": "We have no test on bands as narrow as its holes', whose masses depend strongly on the functional, and whose real carriers often hop as small polarons, while in our tests the electrons' masses of 12 semiconductors were 8% off HSE06's."}, "notes": ["A carrier's mass is the harmonic mean over directions.", "The distance to the next band is the least at one k-point, among the states within 0.1 eV of the edge.", "Coordinates of k are in the reciprocal axes of the conventional cell.", "The remaining notes are on the crystal's structure and ground state.", "The gap in r²SCAN is typically 20 to 30% too narrow, by our tests."], "caution": "Some of these results are doubtful; see the notes after them.", "structure": {"cell": {"a": 4.947, "b": 5.796, "c": 5.268, "beta": 90.31}, "sites": [["Pb", "1a", 0, 0, 0], ["Hf", "1b", 0, 0.3672, 0.5], ["Hf", "1c", 0.5, 0.4997, 0], ["Hf", "1d", 0.5, 0.8568, 0.5], ["O", "2e", 0.229, 0.2899, 0.8204], ["O", "2e", 0.2303, 0.0771, 0.3386], ["O", "2e", 0.2748, 0.5732, 0.3234], ["O", "2e", 0.2794, 0.7762, 0.8207]], "relaxed_in": "r²SCAN", "starting_structure": "a calculated one from the Alexandria database"}, "values": {"electron_mass_mₑ": 1.4, "electron_masses_by_direction_mₑ": {"along b": 0.95, "at 10° from the normal to the bc plane": 1.2, "at 10° from c": 3.0}, "electron_density_of_states_mass_mₑ": 1.6, "effective_density_of_conduction_states_at_300_K_per_cm3": 5.3e+19, "conduction_bottom_at": "Γ", "distance_to_the_next_conduction_band_eV": 2.72, "hole_mass_mₑ": 4.2, "hole_masses_by_direction_mₑ": {"along b": 3.4, "at 2° from the normal to the bc plane": 3.9, "at 2° from c": 6.3}, "hole_density_of_states_mass_mₑ": 8.2, "effective_density_of_valence_states_at_300_K_per_cm3": 5.9e+20, "valence_top_at": "near k = (0.36, 0, 0.12)", "distance_to_the_next_valence_band_eV": 0.01}, "ground_state": {"method": "r²SCAN", "program": "dft", "energy_above_hull_meV_per_atom": 35, "magnetic_order": "none"}, "notes_on_the_results": {"notes": ["HSE06 puts the valence top near k = (0.02, 0.5, −0.23), so the holes' masses may differ from these."]}, "run_times": {"this_property": ["r²SCAN single point with band energies (12 atoms, 72 k-points, bands at 102 k-points): 55 s on 4 vCPUs (Intel Xeon).", "r²SCAN single point with band energies, 4 runs (12 atoms, 72 k-points): from 23 s (bands at 285 k-points) to 41 s (bands at 320 k-points) on 16 vCPUs (Intel Xeon), summing to 2.1 min.", "BoltzTraP2, band interpolation and Boltzmann transport (12 atoms, 6 bands, 611 irreducible k-points): 10 s on 4 vCPUs (AMD EPYC).", "Together these used 38 vCPU-minutes."]}}